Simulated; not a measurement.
{"formula": "KCaRu2O8", "space_group": "P-3m1", "property": "relaxed structure and formation energy", "method": {"name": "r²SCAN", "program": "dft", "known_error": "On oxides and halides in our tests, it missed measured formation enthalpies by 0.07 eV per atom and volumes by 1% on average. Its competing phases and elements may have used any of our builds. Put on one zero, their energies agreed within 0.13 meV per atom in nine of ten, but about one magnetic run in fifty ended in another state."}, "notes": ["A learned potential took the relaxation's first steps, and DFT finished it. No distortion of lower symmetry was looked for, except any that an order of spins or orbitals brings, so the crystal may be unstable against one.", "The hull is built from a list of measured and predicted phases of these elements, in the same method. Most of those were relaxed by a learned potential and then loosely by DFT, which in a few left the potential's cell as it was.", "In our tests the cohesive energies of 22 transition metals missed by 0.4 eV per atom on average, and a compound carries its elements' errors in proportion.", "The states at the Fermi level are averaged over about 0.1 eV.", "A label such as O1 counts that element's sites, in the structure's order.", "The formation energy is relative to bcc K, fcc Ca, hcp Ru and O₂ molecules.", "Our list of phases has no other structure of this formula, so none was compared.", "Without a U, r²SCAN can turn an insulating oxide or halide with moments into a metal.", "The calculation leaves out spin–orbit coupling, which is strong on Ru, and can change or remove the moments, and with them the order and any gap.", "r²SCAN can give a metal moments that are too large, or that the real one lacks, and can choose the wrong order."], "caution": "Some of these results are doubtful; see the notes after them.", "values": {"formation_energy_eV_per_atom": -1.451, "energy_above_hull_meV_per_atom": 72, "cohesive_energy_eV_per_atom": 4.64, "band_gap_eV": 0.0, "states_at_fermi_level_per_eV_per_atom": 0.72, "unenhanced_sommerfeld_coefficient_mJ_per_K2_per_mol_of_atoms": 1.69, "density_g_per_cm3": 3.03, "volume_Å3_per_atom": 18.67, "magnetic_order": "ferromagnetic", "kind_of_order_is_decided_in_this_method": false, "net_moment_μB_per_formula_unit": 3.0, "dimensions_of_bonding": 3, "is_polar": false, "nearest_neighbours_Å": {"Ru–O": 1.72, "Ca–O": 2.31, "K–O": 2.84}, "neighbours": {"K": "12 O (6 at 2.84 and 6 at 3.39 Å)", "Ca": "6 O at 2.31 Å [CaO₆ octahedron, angles 82 to 98°]", "Ru": "4 O (1 at 1.72 and 3 at 1.75 Å) [RuO₄ tetrahedron]", "O1": "1 Ru at 1.72 Å and 3 K at 3.39 Å", "O2": "1 Ru at 1.75 Å, 1 Ca at 2.31 Å and 1 K at 2.84 Å"}, "shortest_distances_of_other_pairs_Å": {"K–Ca": 3.76, "K–Ru": 3.77, "Ca–Ru": 3.99}, "lowest_mixture_of_other_formulas": [{"formula": "KRuO4", "space_group": "I4_1/a", "share_of_atoms": 0.5, "formation_energy_eV_per_atom": -1.226, "structure_is_from": "the Materials Project"}, {"formula": "Ca2Ru2O7", "space_group": "Ima2", "share_of_atoms": 0.458, "formation_energy_eV_per_atom": -1.983, "structure_is_by_analogy": true}, {"formula": "O2", "space_group": "C2/m", "share_of_atoms": 0.042, "formation_energy_eV_per_atom": -0.028, "structure_is_from": "the Materials Project"}], "energy_above_that_mixture_meV_per_atom": 72}, "structure": {"cell": {"a": 5.868, "c": 7.513}, "sites": [["K", "1a", 0, 0, 0], ["Ca", "1b", 0, 0, 0.5], ["Ru", "2d", "1/3", "2/3", 0.2205], ["O", "2d", "1/3", "2/3", -0.0087], ["O", "6i", 0.1711, 0.8289, 0.2983]], "relaxed_in": "r²SCAN", "before_relaxation": {"source": "a calculated one from the Alexandria database", "space_group": "P-3m1", "cell": {"a": 5.974, "c": 7.719}, "sites": [["K", "1a", 0, 0, 0], ["Ca", "1b", 0, 0, 0.5], ["Ru", "2d", "1/3", "2/3", 0.2281], ["O", "2d", "1/3", "2/3", 0.0013], ["O", "6i", 0.171, 0.829, 0.3032]]}}, "notes_on_the_results": {"notes": ["Through its 6 O, Ca shares corners with 6 Ru. Through its 4 O, Ru shares corners with 3 Ca. That count leaves out K.", "The magnetic order is undecided, since the lowest states are too close to rank with confidence.", "Its Fermi level lies about 0.1 eV below a gap of about 0.7 eV, with 1 hole between them for every 12 atoms."]}, "run_times": {"relaxation_and_ground_state": ["The learned potential PET-MAD, first guess at the structure, which DFT may not use (12 atoms): 10 s on 4 vCPUs (AMD EPYC).", "r²SCAN single point, 9 runs (12 atoms): from 6 s (72 k-points, spin-polarised, light settings) to 24 s (192 k-points, spin-polarised, light settings) on 4 vCPUs, summing to 1.9 min.", "r²SCAN single point, 8 runs (spin-polarised): from 9 s (24 atoms, 50 k-points, light settings) to 63 s (48 atoms, 48 k-points, light settings) on 16 vCPUs (Intel Xeon), summing to 3.1 min.", "r²SCAN relaxation, 3 runs (12 atoms, spin-polarised): from 22 s (240 k-points, 5 steps) to 34 s (180 k-points, 9 steps) on 16 vCPUs (Intel Xeon), summing to 85 s.", "r²SCAN single point with band energies, 2 runs (12 atoms, 525 k-points, spin-polarised): 27 s (bands at 15 k-points) and 33 s (bands at 117 k-points) on 16 vCPUs (Intel Xeon).", "Together these used 96 vCPU-minutes."]}}